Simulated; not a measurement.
{"material": "IrTe₂ on 4H-SiC(000-1)", "family": "contacts to silicon carbide", "design": {"semiconductor": "4H-SiC", "face": "(000-1)", "contact": "IrTe2"}, "name": "IrTe₂ on 4H-SiC(000-1)", "semiconductor": "4H-SiC", "semiconductor_face": "(000-1)", "contact": "IrTe2", "contact_structure": "relaxed from COD 9009106", "contact_space_group": "P-3m1", "spin": "none, so any magnetic order is left out", "terminating_element": null, "segregated_element": null, "method": "Periodic cells of alternating semiconductor and contact, each with two interfaces and its own orientation of the contact, which takes the strain. The learned potential PET-MAD chose each cell's endings and arrangement. Our DFT code then relaxed all but the semiconductor's middle in r²SCAN (PAW, 480 eV). A barrier joins r²SCAN's Fermi level to the bulk's HSE06 band edges through the electrostatic potential in that middle, with spin–orbit coupling in the valence edge. It is the named face's, and the interface energy is the mean of that face's and the opposite one's. The interface energy is against the bulk semiconductor and the strained contact, whose strain energy is the learned potential's, at the chemical potentials given, which are in the middle of any range that is left free, and against the pure element for any added atoms. That with no reservoir has each cell at the potentials that favour it least, of those that the two crystals allow. A relaxation has settled once its forces are under 0.12 eV/Å and the next step promises under 0.03 eV, or once they are under 0.35 eV/Å and two steps have gained under 0.03 eV.", "check_against_measurements": {"summary": "This method failed its comparison with measurements on such contacts. Against 8 published barriers of cleanly laid or reacted contacts on bare 6H-SiC, it was 0.39 eV off (root mean square), and 0.18 eV too high on average. Seven more, on oxygen-covered 3C-SiC, were 0.71 eV too low. Over all 15, the difference between two contacts was 0.51 eV off, which is worse than the 0.41 eV of predicting none, and had the right sign in only 12 of 23 pairs that differ by 0.2 eV or more. Most compounds, and interface energies, are unchecked. The calculated gaps are 0.11 to 0.14 eV under the measured ones in Hara's thesis (Kyoto University). So these values are this method's, and aren't known to be a real contact's.", "properties": {}}, "notes": ["with one cell, the barrier is that of the arrangement found, and another search could give a different one", "on this polar face the barrier is rough, as the potential's slope in the semiconductor's middle is followed in a straight line to the face", "every interface is clean and at 0 K; the search lets the outer 3 to 4 Å of each crystal mix, which for a reactive metal can take up most or all of the contact, as that may be only 11 Å thick", "the search is short and can miss the lowest arrangement, and the barriers have no image lowering or band bending", "the k-mesh is shifted to leave out the zone's centre, so states at a band's very edge aren't sampled; a negative barrier means that the Fermi level lies in the band, and its size is rough", "VASP supplied the band edges' small steps from the k-mesh to the true extrema, and the spin–orbit shift", "the search could add or remove outer atoms, so the element that meets the contact needn't be the one that usually ends this face"], "electron_barrier_eV": 1.94, "hole_barrier_eV": 1.19, "hse06_band_gap_eV": 3.14, "interface_energy_J_per_m2": 1.0, "interface_energy_with_no_reservoir_J_per_m2": 1.45, "values_are": "means over the cells", "cells_without_a_result": 0, "barrier_standard_error_eV": 0.27, "barrier_standard_error_is": "from the 0.27 eV by which such a contact's cells usually scatter", "chemical_potentials_against_the_elements_eV": {"Si": -0.36, "C": -0.36, "Ir": -0.46, "Te": -0.23}, "cells": [{"contact_face": "(0001)", "contact_strains_percent": [2.8, 2.8], "area_angstrom2": 57.4, "formula": "C63Ir14Si70Te25", "electron_barrier_eV": 1.94, "hole_barrier_eV": 1.19, "interface_energy_J_per_m2": 1.0, "rough_electron_barrier_at_the_opposite_face_eV": 0.95, "k_mesh": [4, 4, 1], "largest_force_eV_per_angstrom": 0.168, "relaxation_settled": true, "thickest_mixed_layer_angstrom": 1.2, "contact_atoms": 39, "contact_atoms_over_3.6_angstrom_from_the_semiconductors": 24, "structure_from_the_learned_potential": {"lattice_angstrom": [[6.152, 5.327, 0.0], [-7.689, 2.664, 0.0], [1.62, 0.297, 41.967]], "species": ["Te", "Te", "Ir", "Ir", "Te", "Te", "Te", "Si", "Si", "Si", "Si", "Si", "Si", "Si", "C", "C", "C", "C", "C", "C", "C", "Si", "Si", "Si", "Si", "Si", "Si", "Si", "C", "C", "C", "C", "C", "C", "C", "Si", "Si", "Si", "Si", "Si", "Si", "Si", "C", "C", "C", "C", "C", "C", "C", "Si", "Si", "Si", "Si", "Si", "Si", "Si", "C", "C", "C", "C", "C", "C", "C", "Si", "Si", "Si", "Si", "Si", "Si", "Si", "C", "C", "C", "C", "C", "C", "C", "Si", "Si", "Si", "Si", "Si", "Si", "Si", "C", "C", "C", "C", "C", "C", "C", "Si", "Si", "Si", "Si", "Si", "Si", "Si", "C", "C", "C", "C", "C", "C", "C", "Si", "Si", "Si", "Si", "Si", "Si", "Si", "C", "C", "C", "C", "C", "C", "C", "Si", "Si", "Si", "Si", "Si", "Si", "Si", "C", "C", "C", "C", "C", "C", "C", "Si", "Si", "Si", "Si", "Si", "Si", "Ir", "Si", "Ir", "Ir", "Ir", "Te", "Te", "Te", "Te", "Te", "Te", "Te", "Te", "Ir", "Ir", "Ir", "Ir", "Te", "Te", "Te", "Te", "Te", "Te", "Te", "Te", "Ir", "Ir", "Ir", "Ir", "Te", "Te", "Te", "Te"], "cartesian_positions_angstrom": [[3.191, 4.455, -12.962], [-4.701, 3.585, -12.914], [-2.636, 5.192, -12.862], [1.12, 2.829, -12.853], [-7.671, 2.661, -12.874], [0.07, 5.329, -12.859], [-1.595, 2.683, -12.842], [-3.015, 5.314, -10.51], [1.476, 2.682, -10.508], [3.098, 5.258, -10.397], [-4.619, 2.749, -10.375], [-1.525, 7.99, -10.322], [0.001, 5.341, -10.315], [-1.556, 2.668, -10.296], [1.574, 6.242, -9.843], [3.078, 3.498, -9.805], [-1.548, 0.87, -9.775], [-6.169, 3.582, -9.759], [-1.529, 6.224, -9.744], [-3.076, 3.569, -9.741], [-0.017, 3.566, -9.732], [3.077, 3.535, -7.902], [1.553, 6.226, -7.886], [-6.153, 3.564, -7.863], [-1.539, 6.216, -7.854], [-3.078, 3.565, -7.851], [-1.545, 0.881, -7.856], [-0.002, 3.556, -7.848], [1.547, 4.446, -7.276], [0.008, 7.107, -7.268], [4.606, 4.434, -7.26], [-3.074, 1.782, -7.256], [-0.007, 1.776, -7.251], [-4.618, 4.442, -7.246], [-1.538, 4.445, -7.24], [-0.002, 1.775, -5.346], [1.543, 4.443, -5.36], [-4.616, 4.443, -5.347], [4.61, 4.439, -5.352], [-3.077, 1.779, -5.348], [-1.537, 4.443, -5.343], [0.004, 7.104, -5.355], [-6.152, 3.551, -4.726], [3.075, 3.553, -4.725], [-3.077, 3.554, -4.723], [-1.537, 6.22, -4.727], [-1.54, 0.888, -4.726], [0.004, 3.554, -4.728], [1.539, 6.216, -4.728], [-6.152, 3.552, -2.832], [3.076, 3.552, -2.832], [-3.076, 3.552, -2.832], [-1.538, 6.215, -2.832], [-1.538, 0.888, -2.832], [0.0, 3.552, -2.832], [1.538, 6.215, -2.832], [-4.614, 2.664, -2.209], [-3.076, 5.327, -2.209], [-1.538, 2.664, -2.209], [0.0, 5.327, -2.209], [0.0, 0.0, -2.209], [1.538, 2.664, -2.209], [3.076, 5.327, -2.209], [-4.614, 2.664, -0.315], [-3.076, 5.327, -0.315], [-1.538, 2.664, -0.315], [0.0, 5.327, -0.315], [0.0, 0.0, -0.315], [1.538, 2.664, -0.315], [3.076, 5.327, -0.315], [-6.152, 3.552, 0.315], [3.076, 3.552, 0.315], [-3.076, 3.552, 0.315], [-1.538, 6.215, 0.315], [-1.538, 0.888, 0.315], [0.0, 3.552, 0.315], [1.538, 6.215, 0.315], [-6.152, 3.552, 2.203], [3.076, 3.552, 2.203], [-3.076, 3.552, 2.203], [-1.538, 6.215, 2.203], [-1.538, 0.888, 2.203], [0.0, 3.552, 2.203], [1.538, 6.215, 2.203], [0.0, 1.776, 2.826], [1.538, 4.44, 2.826], [-4.614, 4.44, 2.826], [4.614, 4.44, 2.826], [-3.076, 1.776, 2.826], [-1.538, 4.44, 2.826], [0.0, 7.103, 2.826], [0.001, 1.772, 4.722], [1.54, 4.442, 4.722], [-4.617, 4.44, 4.724], [4.613, 4.438, 4.72], [-3.074, 1.778, 4.724], [-1.541, 4.439, 4.724], [0.0, 7.1, 4.725], [-6.15, 3.544, 5.357], [3.077, 3.554, 5.355], [-3.084, 3.555, 5.358], [-1.542, 6.214, 5.356], [-1.538, 0.882, 5.351], [0.001, 3.55, 5.339], [1.544, 6.219, 5.358], [0.002, 3.547, 7.223], [-1.54, 0.878, 7.241], [3.077, 3.552, 7.249], [-1.542, 6.216, 7.25], [-6.148, 3.539, 7.251], [1.547, 6.219, 7.252], [-3.091, 3.554, 7.254], [-1.549, 2.659, 7.812], [0.007, 5.331, 7.828], [1.544, 2.651, 7.838], [-7.689, 2.662, 7.883], [-3.082, 5.331, 7.896], [3.079, 5.323, 7.895], [-4.618, 2.657, 7.916], [-1.53, 2.668, 9.685], [0.021, 5.302, 9.707], [1.52, 2.653, 9.726], [0.006, 0.004, 9.793], [-3.091, 5.337, 9.812], [3.088, 5.324, 9.813], [-4.618, 2.659, 9.85], [-0.011, 3.536, 10.244], [-1.508, 6.205, 10.372], [-3.052, 3.546, 10.388], [-1.523, 0.916, 10.388], [-6.162, 3.561, 10.438], [3.032, 3.545, 10.44], [1.544, 6.19, 10.443], [-1.184, 5.814, 12.19], [-2.683, 3.59, 12.242], [-1.342, 1.349, 12.242], [2.451, 3.525, 12.292], [1.45, 5.866, 12.341], [-6.413, 3.741, 12.341], [-0.165, 3.595, 12.374], [-3.016, 6.113, 13.582], [-4.421, 4.269, 13.652], [3.425, 5.422, 13.662], [0.052, 7.115, 13.735], [-0.279, 4.518, 14.917], [-3.863, 2.161, 15.176], [5.647, 5.235, 15.355], [2.277, 3.507, 15.508], [-1.856, 2.662, 18.183], [-5.73, 3.987, 18.211], [1.218, 5.355, 18.274], [-2.637, 6.683, 18.345], [-3.414, 4.406, 19.461], [0.443, 3.113, 19.51], [-0.33, 7.123, 19.53], [3.522, 5.814, 19.521], [-1.114, 4.86, 20.809], [2.753, 3.545, 20.808], [-4.181, 2.227, 20.826], [-0.327, 0.924, 20.846], [-1.82, 2.738, 23.601], [-5.658, 4.141, 23.568], [1.248, 5.395, 23.527], [-2.625, 6.718, 23.513], [-3.35, 4.524, 24.916], [0.476, 3.217, 24.927], [-0.293, 7.209, 24.792], [3.542, 5.811, 24.882], [-1.032, 5.084, 26.21], [2.77, 3.544, 26.243], [-4.15, 2.275, 26.048], [-0.301, 0.96, 26.046]]}, "structure_relaxed_in_r2scan": {"lattice_angstrom": [[6.152, 5.327, 0.0], [-7.689, 2.664, 0.0], [1.65, 0.301, 42.061]], "species": ["Te", "Te", "Ir", "Ir", "Te", "Te", "Te", "Si", "Si", "Si", "Si", "Si", "Si", "Si", "C", "C", "C", "C", "C", "C", "C", "Si", "Si", "Si", "Si", "Si", "Si", "Si", "C", "C", "C", "C", "C", "C", "C", "Si", "Si", "Si", "Si", "Si", "Si", "Si", "C", "C", "C", "C", "C", "C", "C", "Si", "Si", "Si", "Si", "Si", "Si", "Si", "C", "C", "C", "C", "C", "C", "C", "Si", "Si", "Si", "Si", "Si", "Si", "Si", "C", "C", "C", "C", "C", "C", "C", "Si", "Si", "Si", "Si", "Si", "Si", "Si", "C", "C", "C", "C", "C", "C", "C", "Si", "Si", "Si", "Si", "Si", "Si", "Si", "C", "C", "C", "C", "C", "C", "C", "Si", "Si", "Si", "Si", "Si", "Si", "Si", "C", "C", "C", "C", "C", "C", "C", "Si", "Si", "Si", "Si", "Si", "Si", "Si", "C", "C", "C", "C", "C", "C", "C", "Si", "Si", "Si", "Si", "Si", "Si", "Ir", "Si", "Ir", "Ir", "Ir", "Te", "Te", "Te", "Te", "Te", "Te", "Te", "Te", "Ir", "Ir", "Ir", "Ir", "Te", "Te", "Te", "Te", "Te", "Te", "Te", "Te", "Ir", "Ir", "Ir", "Ir", "Te", "Te", "Te", "Te"], "cartesian_positions_angstrom": [[3.152, 4.471, -12.949], [-4.684, 3.577, -12.919], [-2.688, 5.233, -12.848], [1.158, 2.79, -12.834], [-7.68, 2.666, -12.893], [0.035, 5.334, -12.885], [-1.58, 2.673, -12.878], [-3.024, 5.32, -10.507], [1.486, 2.679, -10.502], [3.092, 5.259, -10.389], [-4.617, 2.733, -10.369], [-1.52, 7.988, -10.325], [-0.008, 5.339, -10.33], [-1.553, 2.668, -10.323], [1.564, 6.234, -9.835], [3.078, 3.503, -9.789], [-1.541, 0.873, -9.781], [-6.164, 3.575, -9.753], [-1.53, 6.226, -9.742], [-3.072, 3.564, -9.748], [-0.018, 3.566, -9.741], [3.078, 3.531, -7.903], [1.552, 6.224, -7.886], [-6.152, 3.56, -7.866], [-1.538, 6.216, -7.858], [-3.076, 3.562, -7.862], [-1.542, 0.88, -7.863], [-0.003, 3.557, -7.86], [1.546, 4.443, -7.27], [0.009, 7.105, -7.257], [4.608, 4.435, -7.254], [-3.072, 1.78, -7.253], [-0.005, 1.776, -7.25], [-4.616, 4.437, -7.242], [-1.539, 4.444, -7.237], [-0.002, 1.776, -5.35], [1.542, 4.442, -5.36], [-4.614, 4.44, -5.349], [4.611, 4.438, -5.354], [-3.076, 1.776, -5.351], [-1.539, 4.442, -5.346], [0.005, 7.103, -5.354], [-6.152, 3.551, -4.725], [3.075, 3.552, -4.726], [-3.076, 3.552, -4.723], [-1.537, 6.218, -4.726], [-1.539, 0.888, -4.726], [0.002, 3.553, -4.728], [1.54, 6.215, -4.726], [-6.152, 3.552, -2.832], [3.076, 3.552, -2.832], [-3.076, 3.552, -2.832], [-1.538, 6.215, -2.832], [-1.538, 0.888, -2.832], [0.0, 3.552, -2.832], [1.538, 6.215, -2.832], [-4.614, 2.664, -2.209], [-3.076, 5.327, -2.209], [-1.538, 2.664, -2.209], [0.0, 5.327, -2.209], [0.0, 0.0, -2.209], [1.538, 2.664, -2.209], [3.076, 5.327, -2.209], [-4.614, 2.664, -0.315], [-3.076, 5.327, -0.315], [-1.538, 2.664, -0.315], [0.0, 5.327, -0.315], [0.0, 0.0, -0.315], [1.538, 2.664, -0.315], [3.076, 5.327, -0.315], [-6.152, 3.552, 0.315], [3.076, 3.552, 0.315], [-3.076, 3.552, 0.315], [-1.538, 6.215, 0.315], [-1.538, 0.888, 0.315], [0.0, 3.552, 0.315], [1.538, 6.215, 0.315], [-6.152, 3.552, 2.203], [3.076, 3.552, 2.203], [-3.076, 3.552, 2.203], [-1.538, 6.215, 2.203], [-1.538, 0.888, 2.203], [0.0, 3.552, 2.203], [1.538, 6.215, 2.203], [0.0, 1.776, 2.826], [1.538, 4.44, 2.826], [-4.614, 4.44, 2.826], [4.614, 4.44, 2.826], [-3.076, 1.776, 2.826], [-1.538, 4.44, 2.826], [0.0, 7.103, 2.826], [0.0, 1.772, 4.724], [1.539, 4.442, 4.723], [-4.617, 4.44, 4.725], [4.612, 4.438, 4.72], [-3.075, 1.777, 4.724], [-1.543, 4.439, 4.725], [0.0, 7.1, 4.726], [-6.151, 3.545, 5.355], [3.076, 3.554, 5.351], [-3.085, 3.554, 5.356], [-1.543, 6.215, 5.352], [-1.538, 0.882, 5.349], [-0.0, 3.55, 5.338], [1.544, 6.219, 5.355], [0.0, 3.546, 7.223], [-1.541, 0.881, 7.241], [3.076, 3.553, 7.245], [-1.543, 6.218, 7.247], [-6.148, 3.54, 7.25], [1.547, 6.22, 7.25], [-3.092, 3.554, 7.252], [-1.551, 2.66, 7.816], [0.006, 5.33, 7.822], [1.542, 2.653, 7.837], [-7.691, 2.665, 7.878], [-3.085, 5.333, 7.886], [3.079, 5.324, 7.89], [-4.618, 2.658, 7.912], [-1.526, 2.674, 9.692], [0.018, 5.305, 9.697], [1.52, 2.66, 9.723], [0.007, 0.007, 9.786], [-3.095, 5.34, 9.798], [3.086, 5.328, 9.809], [-4.616, 2.663, 9.847], [-0.01, 3.54, 10.254], [-1.509, 6.206, 10.352], [-3.052, 3.556, 10.39], [-1.522, 0.92, 10.399], [-6.159, 3.567, 10.43], [3.03, 3.549, 10.437], [1.537, 6.192, 10.434], [-1.215, 5.8, 12.158], [-2.707, 3.665, 12.243], [-1.349, 1.356, 12.247], [2.471, 3.557, 12.285], [1.446, 5.859, 12.312], [-6.381, 3.702, 12.316], [-0.186, 3.559, 12.37], [-3.039, 6.113, 13.58], [-4.462, 4.278, 13.67], [3.421, 5.44, 13.656], [0.022, 7.083, 13.706], [-0.267, 4.472, 14.876], [-3.927, 2.153, 15.153], [5.627, 5.254, 15.348], [2.3, 3.495, 15.5], [-1.887, 2.66, 18.2], [-5.751, 3.982, 18.209], [1.194, 5.358, 18.27], [-2.661, 6.701, 18.302], [-3.441, 4.414, 19.454], [0.42, 3.111, 19.498], [-0.361, 7.125, 19.521], [3.492, 5.81, 19.519], [-1.142, 4.874, 20.791], [2.721, 3.532, 20.796], [-4.211, 2.229, 20.832], [-0.357, 0.928, 20.841], [-1.781, 2.749, 23.628], [-5.628, 4.138, 23.604], [1.302, 5.397, 23.576], [-2.562, 6.718, 23.573], [-3.324, 4.524, 24.946], [0.512, 3.21, 24.964], [-0.247, 7.199, 24.876], [3.596, 5.821, 24.936], [-1.016, 5.061, 26.259], [2.813, 3.563, 26.278], [-4.094, 2.28, 26.075], [-0.244, 0.963, 26.081]]}}], "notes_on_the_results": {"notes": ["the search could add or remove atoms at the chemical potentials given, as if from a reservoir, and the interface energy includes what that gained; had the two crystals been their only source, with pure elements left over, the same cells would give 1.45 J/m², or less if those elements reacted in turn"]}, "run_times": ["structure search with the learned potential PET-MAD, 2 runs (172 to 174 atoms): 769 to 1,451 s each on 16 vCPUs (AMD EPYC).", "r²SCAN relaxation in our DFT code (172 atoms): 231 s on 16 vCPUs (AMD EPYC).", "r²SCAN single point in our DFT code (172 atoms): 730 s on 16 vCPUs (AMD EPYC)."]}